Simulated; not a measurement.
{"material": "Ca₂In on Cd₂SeTe(001)", "family": "metallic compounds on III–V and II–VI semiconductors", "design": {"semiconductor": "Cd2SeTe", "face": "(001)", "contact": "Ca2In"}, "name": "Ca₂In on Cd₂SeTe(001)", "semiconductor": "Cd2SeTe", "semiconductor_face": "(001)", "contact": "Ca2In", "contact_structure": "relaxed from COD 7222694", "contact_space_group": "Pnma", "spin": "none, so any magnetic order is left out", "terminating_element": null, "segregated_element": null, "method": "Periodic cells of alternating semiconductor and contact, each with two interfaces and its own orientation of the contact, which takes the strain. The learned potential PET-MAD chose each cell's endings and arrangement. Our DFT code then relaxed all but the semiconductor's middle in r²SCAN (PAW, 480 eV). A barrier joins r²SCAN's Fermi level to the bulk's HSE06 band edges through the electrostatic potential in that middle, with spin–orbit coupling in the valence edge. It and the interface energy are means of the cell's two interfaces. The interface energy is against the bulk semiconductor and the strained contact, whose strain energy is the learned potential's, at the chemical potentials given, which are in the middle of any range that is left free, and against the pure element for any added atoms. That with no reservoir has each cell at the potentials that favour it least, of those that the two crystals allow with the difference between the two mixed elements held as given. A relaxation has settled once its forces are under 0.12 eV/Å and the next step promises under 0.03 eV, or once they are under 0.35 eV/Å and two steps have gained under 0.03 eV.", "check_against_measurements": {"summary": "This method failed its comparison with measurements on such contacts. Against 47 published barriers of cleanly laid contacts on III–V crystals, nearly all pure metals and two on an antimony-covered face, it was 0.30 eV off (root mean square), and 0.19 eV too low on average. The difference between two contacts on one crystal was 0.22 eV off, which is worse than the 0.17 eV of predicting none, though the difference between two semiconductors under one metal did beat that. These compounds, the ordered alloys and interface energies are unchecked. So these values are this method's, and aren't known to be a real contact's.", "properties": {}}, "notes": ["every interface is clean and at 0 K; the search lets the outer 3 to 4 Å of each crystal mix, which for a reactive metal can take up most or all of the contact, as that may be only 11 Å thick", "the search is short and can miss the lowest arrangement, and the barriers have no image lowering or band bending", "the k-mesh is shifted to leave out the zone's centre, so states at a band's very edge aren't sampled; a negative barrier means that the Fermi level lies in the band, and its size is rough", "VASP supplied the band edges' small steps from the k-mesh to the true extrema, and the spin–orbit shift", "the two mixed elements' chemical potentials differ as the energies of formation of CdSe and CdTe do, or as nearly as the contact allows", "Cd₂SeTe is an ordered crystal, which stands for the alloy with equal parts", "a parent compound's calculated gap is 0.2 to 0.4 eV too narrow, so this crystal's is probably narrower than the real alloy's", "the comparison with measurements above has no II–VI crystal; in a separate one, electron barriers on ZnS, ZnTe and CdTe were nearly 0.4 eV too low"], "caution": "Some of these results are doubtful; see the notes after them.", "electron_barrier_eV": -0.29, "hole_barrier_eV": 1.38, "hse06_band_gap_eV": 1.1, "interface_energy_J_per_m2": -2.55, "interface_energy_with_no_reservoir_J_per_m2": -1.93, "values_are": "means over the cells", "cells_without_a_result": 0, "barrier_standard_error_eV": 0.23, "barrier_standard_error_is": "from the difference between a cell's two interfaces", "chemical_potentials_against_the_elements_eV": {"Cd": -0.55, "Se": -0.95, "Te": -0.55, "Ca": -0.35, "In": -0.7}, "cells": [{"contact_face": "(100)", "contact_strains_percent": [1.5, -6.3], "area_angstrom2": 101.3, "formula": "Ca32Cd45In12Se26Te28", "electron_barrier_eV": -0.29, "hole_barrier_eV": 1.38, "interface_energy_J_per_m2": -2.55, "rough_electron_barriers_at_the_semiconductors_upper_and_lower_faces_from_the_field_in_its_middle_eV": [-0.05, -0.52], "k_mesh": [4, 4, 1], "largest_force_eV_per_angstrom": 0.048, "relaxation_settled": true, "thickest_mixed_layer_angstrom": 7.7, "contact_atoms": 44, "contact_atoms_over_3.6_angstrom_from_the_semiconductors": 9, "structure_from_the_learned_potential": {"lattice_angstrom": [[-9.0, 4.501, 0.0], [-4.5, -9.002, 0.0], [1.877, -2.24, 44.951]], "species": ["In", "Se", "In", "Se", "In", "In", "Cd", "Ca", "Ca", "Se", "Ca", "Se", "Ca", "Se", "Cd", "Ca", "Te", "Se", "Cd", "Cd", "Ca", "Cd", "Ca", "Ca", "Te", "Te", "Te", "Te", "Te", "Cd", "Cd", "Cd", "Cd", "Cd", "Se", "Se", "Se", "Se", "Se", "Cd", "Cd", "Cd", "Cd", "Cd", "Te", "Te", "Te", "Te", "Te", "Cd", "Cd", "Cd", "Cd", "Cd", "Se", "Se", "Se", "Se", "Se", "Cd", "Cd", "Cd", "Cd", "Cd", "Te", "Te", "Te", "Te", "Te", "Cd", "Cd", "Cd", "Cd", "Cd", "Se", "Se", "Se", "Se", "Se", "Cd", "Cd", "Cd", "Cd", "Cd", "Te", "Te", "Te", "Te", "Te", "Cd", "Cd", "Cd", "Cd", "Cd", "Cd", "Se", "Se", "Se", "Se", "Cd", "Cd", "Cd", "Ca", "Ca", "Cd", "Ca", "Te", "Se", "Te", "Te", "Ca", "Ca", "Ca", "Te", "Ca", "Ca", "Te", "Te", "Te", "In", "In", "Ca", "Ca", "Ca", "Ca", "Ca", "Ca", "Ca", "Ca", "In", "In", "In", "In", "In", "In", "Ca", "Ca", "Ca", "Ca", "Ca", "Ca", "Ca", "Ca"], "cartesian_positions_angstrom": [[-6.248, -4.934, -18.752], [-8.747, -3.695, -18.317], [-3.678, -3.543, -17.881], [-0.778, 0.051, -18.165], [-6.308, 0.655, -18.265], [-4.051, -0.761, -17.276], [-2.81, -6.249, -17.171], [-0.953, -2.179, -16.278], [-6.735, -2.401, -16.221], [-7.02, 2.818, -15.599], [-5.674, -6.84, -16.091], [-9.226, -0.732, -16.094], [-10.03, -3.637, -15.317], [-7.474, -4.904, -14.782], [-3.087, -4.615, -14.872], [-4.693, 1.423, -14.438], [-1.92, -0.129, -14.129], [-6.144, -0.998, -13.689], [-2.472, -2.79, -12.805], [-12.526, -4.804, -13.374], [-8.841, -0.165, -13.412], [-11.704, -2.199, -12.868], [-6.414, -3.704, -12.363], [-6.38, -0.059, -10.799], [-8.83, 2.126, -11.192], [-9.083, -6.608, -11.328], [-9.008, -2.195, -11.026], [-4.903, -6.593, -11.022], [-4.173, -2.209, -10.617], [-8.744, 4.554, -9.485], [-3.062, 0.495, -10.057], [-9.012, -4.571, -9.344], [-4.532, -4.6, -9.11], [-9.153, 0.009, -9.087], [-11.185, -4.498, -7.854], [-11.32, -0.016, -7.71], [-6.837, -4.5, -7.807], [-6.784, 0.009, -7.892], [-1.889, 0.016, -7.802], [-6.75, 2.25, -6.324], [-11.251, -2.25, -6.324], [-6.75, -6.751, -6.324], [-6.75, -2.25, -6.324], [-2.25, -2.25, -6.324], [-4.5, 2.25, -4.631], [-9.0, -2.25, -4.631], [-4.5, -6.751, -4.631], [-4.5, -2.25, -4.631], [-9.0, 2.25, -4.631], [-9.0, -4.501, -2.94], [-9.0, 0.0, -2.94], [-4.5, -4.501, -2.94], [-4.5, 0.0, -2.94], [0.0, 0.0, -2.94], [-11.251, -4.501, -1.47], [-11.251, 0.0, -1.47], [-6.75, -4.501, -1.47], [-6.75, 0.0, -1.47], [-2.25, 0.0, -1.47], [-6.75, 2.25, 0.0], [-11.251, -2.25, 0.0], [-6.75, -6.751, 0.0], [-6.75, -2.25, 0.0], [-2.25, -2.25, 0.0], [-4.5, 2.25, 1.693], [-9.0, -2.25, 1.693], [-4.5, -6.751, 1.693], [-4.5, -2.25, 1.693], [-9.0, 2.25, 1.693], [-9.0, -4.501, 3.384], [-9.0, 0.0, 3.384], [-4.5, -4.501, 3.384], [-4.5, 0.0, 3.384], [0.0, 0.0, 3.384], [-11.251, -4.501, 4.854], [-11.251, 0.0, 4.854], [-6.75, -4.501, 4.854], [-6.75, 0.0, 4.854], [-2.25, 0.0, 4.854], [-6.75, 2.25, 6.324], [-11.251, -2.25, 6.324], [-6.75, -6.751, 6.324], [-6.75, -2.25, 6.324], [-2.25, -2.25, 6.324], [-4.599, 2.048, 8.23], [-9.019, -2.172, 8.082], [-4.475, -6.801, 8.019], [-4.51, -2.002, 7.981], [-8.98, 2.104, 8.158], [-4.473, -4.348, 9.35], [-9.403, -0.108, 9.987], [-8.709, -4.506, 9.527], [-4.811, -0.237, 10.369], [-6.908, 2.498, 10.42], [-5.12, -9.094, 9.667], [-11.658, -0.234, 11.488], [-7.373, 0.106, 11.731], [-10.412, -4.413, 11.773], [-6.51, -4.488, 11.132], [-2.305, 0.056, 11.734], [-3.792, 2.333, 12.247], [-3.651, -2.242, 12.048], [-4.755, -6.734, 11.853], [-7.917, -2.68, 12.708], [-9.487, 2.809, 13.357], [-11.439, -4.267, 14.741], [-4.957, 2.412, 14.932], [-4.708, -6.87, 14.772], [-5.223, -2.203, 14.509], [-9.54, -1.798, 15.194], [-2.691, 0.256, 14.874], [-7.348, 0.422, 14.89], [-11.957, -0.01, 14.466], [-11.745, -4.497, 18.079], [-9.156, -2.14, 18.292], [-4.782, 2.522, 17.9], [-6.986, -4.485, 18.516], [-2.646, 0.174, 18.018], [-6.728, -0.069, 18.01], [-10.434, 1.446, 17.027], [-11.535, 0.143, 19.384], [-4.719, -6.521, 17.66], [-4.764, -2.482, 17.469], [-11.036, -4.427, 21.013], [-8.533, 1.301, 20.073], [-4.841, -0.309, 20.446], [-5.419, -4.257, 21.247], [-10.28, 4.767, 20.728], [-10.635, -1.161, 22.235], [-10.279, -7.026, 22.864], [-8.688, 3.059, 22.718], [-8.616, -3.848, 22.971], [-7.407, -1.473, 22.146], [-4.273, -7.251, 23.092], [-2.558, -2.538, 22.09], [-7.276, -6.5, 23.812], [-4.824, -0.915, 23.724], [-11.212, -4.527, 24.933], [-8.426, 0.533, 24.68], [-1.316, -0.851, 25.388], [-3.803, -4.267, 24.858], [-5.06, 1.685, 26.651], [-7.461, -3.14, 25.972]]}, "structure_relaxed_in_r2scan": {"lattice_angstrom": [[-9.0, 4.501, 0.0], [-4.5, -9.002, 0.0], [1.848, -2.818, 45.057]], "species": ["In", "Se", "In", "Se", "In", "In", "Cd", "Ca", "Ca", "Se", "Ca", "Se", "Ca", "Se", "Cd", "Ca", "Te", "Se", "Cd", "Cd", "Ca", "Cd", "Ca", "Ca", "Te", "Te", "Te", "Te", "Te", "Cd", "Cd", "Cd", "Cd", "Cd", "Se", "Se", "Se", "Se", "Se", "Cd", "Cd", "Cd", "Cd", "Cd", "Te", "Te", "Te", "Te", "Te", "Cd", "Cd", "Cd", "Cd", "Cd", "Se", "Se", "Se", "Se", "Se", "Cd", "Cd", "Cd", "Cd", "Cd", "Te", "Te", "Te", "Te", "Te", "Cd", "Cd", "Cd", "Cd", "Cd", "Se", "Se", "Se", "Se", "Se", "Cd", "Cd", "Cd", "Cd", "Cd", "Te", "Te", "Te", "Te", "Te", "Cd", "Cd", "Cd", "Cd", "Cd", "Cd", "Se", "Se", "Se", "Se", "Cd", "Cd", "Cd", "Ca", "Ca", "Cd", "Ca", "Te", "Se", "Te", "Te", "Ca", "Ca", "Ca", "Te", "Ca", "Ca", "Te", "Te", "Te", "In", "In", "Ca", "Ca", "Ca", "Ca", "Ca", "Ca", "Ca", "Ca", "In", "In", "In", "In", "In", "In", "Ca", "Ca", "Ca", "Ca", "Ca", "Ca", "Ca", "Ca"], "cartesian_positions_angstrom": [[-6.349, -4.724, -18.87], [-8.953, -3.741, -18.44], [-3.734, -3.507, -17.889], [-1.095, 0.01, -18.284], [-6.307, 0.745, -18.229], [-3.992, -0.66, -17.351], [-2.942, -6.28, -17.003], [-1.009, -2.059, -16.114], [-6.693, -2.245, -16.153], [-6.995, 2.679, -15.882], [-5.944, -6.764, -16.358], [-9.41, -0.846, -15.874], [-10.012, -3.804, -15.523], [-7.45, -4.777, -14.804], [-3.358, -4.328, -14.933], [-4.712, 1.347, -14.54], [-1.758, 0.181, -14.042], [-6.282, -0.888, -13.602], [-2.481, -2.505, -12.974], [-11.565, -4.972, -12.804], [-9.053, -0.248, -13.194], [-12.686, -2.546, -13.771], [-6.439, -3.59, -12.365], [-6.31, -0.013, -10.723], [-8.851, 2.127, -11.092], [-9.096, -6.501, -11.411], [-8.891, -2.216, -10.872], [-4.816, -6.742, -10.968], [-4.108, -2.157, -10.643], [-8.745, 4.466, -9.292], [-2.781, 0.644, -10.332], [-8.958, -4.585, -9.303], [-4.492, -4.586, -9.201], [-9.12, 0.014, -9.041], [-11.117, -4.51, -7.78], [-11.325, -0.016, -7.698], [-6.768, -4.508, -7.793], [-6.762, 0.018, -7.825], [-2.016, 0.018, -7.827], [-6.75, 2.25, -6.324], [-11.251, -2.25, -6.324], [-6.75, -6.751, -6.324], [-6.75, -2.25, -6.324], [-2.25, -2.25, -6.324], [-4.5, 2.25, -4.631], [-9.0, -2.25, -4.631], [-4.5, -6.751, -4.631], [-4.5, -2.25, -4.631], [-9.0, 2.25, -4.631], [-9.0, -4.501, -2.94], [-9.0, 0.0, -2.94], [-4.5, -4.501, -2.94], [-4.5, 0.0, -2.94], [0.0, 0.0, -2.94], [-11.251, -4.501, -1.47], [-11.251, 0.0, -1.47], [-6.75, -4.501, -1.47], [-6.75, 0.0, -1.47], [-2.25, 0.0, -1.47], [-6.75, 2.25, 0.0], [-11.251, -2.25, 0.0], [-6.75, -6.751, 0.0], [-6.75, -2.25, 0.0], [-2.25, -2.25, 0.0], [-4.5, 2.25, 1.693], [-9.0, -2.25, 1.693], [-4.5, -6.751, 1.693], [-4.5, -2.25, 1.693], [-9.0, 2.25, 1.693], [-9.0, -4.501, 3.384], [-9.0, 0.0, 3.384], [-4.5, -4.501, 3.384], [-4.5, 0.0, 3.384], [0.0, 0.0, 3.384], [-11.251, -4.501, 4.854], [-11.251, 0.0, 4.854], [-6.75, -4.501, 4.854], [-6.75, 0.0, 4.854], [-2.25, 0.0, 4.854], [-6.75, 2.25, 6.324], [-11.251, -2.25, 6.324], [-6.75, -6.751, 6.324], [-6.75, -2.25, 6.324], [-2.25, -2.25, 6.324], [-4.518, 2.12, 8.039], [-9.011, -2.368, 8.055], [-4.498, -7.123, 8.089], [-4.526, -2.043, 7.906], [-9.014, 2.045, 7.998], [-4.652, -4.548, 9.031], [-9.234, -0.172, 9.821], [-8.896, -4.61, 9.816], [-4.933, 0.618, 10.58], [-6.372, 3.271, 11.754], [-4.412, -9.612, 10.127], [-11.624, 0.182, 11.066], [-7.301, -0.133, 11.611], [-10.373, -2.964, 11.972], [-6.419, -4.479, 11.128], [-2.178, 0.097, 11.909], [-3.495, 2.506, 12.077], [-3.512, -1.871, 10.652], [-4.246, -6.646, 11.727], [-7.628, -2.624, 12.952], [-8.932, 3.28, 13.052], [-11.009, -3.497, 14.673], [-4.41, 3.218, 14.774], [-4.327, -6.296, 14.713], [-4.598, -1.421, 14.184], [-9.218, -0.988, 15.308], [-2.192, 0.86, 14.902], [-6.75, 0.913, 14.347], [-11.588, 0.662, 13.966], [-11.163, -3.656, 18.718], [-8.612, -1.61, 18.281], [-4.438, 3.089, 17.774], [-6.584, -3.931, 18.156], [-2.306, 0.832, 18.019], [-6.358, 0.639, 17.82], [-10.304, 1.691, 16.999], [-11.579, 1.019, 19.443], [-4.254, -5.903, 17.556], [-4.491, -1.795, 17.172], [-10.267, -4.93, 21.448], [-8.303, 1.414, 20.077], [-4.515, -0.125, 20.426], [-5.474, -4.047, 21.106], [-9.524, 4.852, 20.375], [-10.841, -1.392, 21.397], [-10.616, -7.642, 23.008], [-8.594, 3.039, 22.692], [-8.12, -3.37, 23.308], [-7.473, -1.245, 21.506], [-4.229, -7.386, 23.145], [-2.423, -2.478, 22.288], [-7.451, -6.544, 23.674], [-5.266, -1.52, 23.829], [-11.086, -4.586, 24.977], [-8.792, -0.049, 24.546], [-1.504, -1.17, 25.282], [-3.711, -4.659, 24.818], [-5.338, 1.189, 26.586], [-7.474, -3.661, 26.374]]}}], "notes_on_the_results": {"notes": ["in cell 1 the two interfaces together are rich in the semiconductor's anions, as the search could choose among a face's endings and add atoms; a real contact with fewer to draw on could have another barrier", "at electron barriers under 0.14 eV the Fermi level is inside r²SCAN's own conduction band, whose electrons may hold the barrier up", "in its cell the two crystals have mixed, so the interface isn't abrupt: the barrier there is that of the mixed layer found, and not of the contact's own crystal and face, and the interface energy includes the heat of that reaction, as far as this thin cell and short search let it go", "the search could add or remove atoms at the chemical potentials given, as if from a reservoir, and the interface energy includes what that gained; had the two crystals been their only source, with pure elements left over or the alloy's proportions shifted, the same cells would give −1.93 J/m², or less if those elements reacted in turn", "in cell 1 the thin contact has sheared, changed its structure or lost its order, as most atoms in its middle have left its crystal's sites, and the interface energy includes what that gained", "along (001) this ordered alloy is a stack of pure planes, and the search tried only three of each face's four endings, so which parent compound's layer meets the contact, and a surplus of up to a plane, may come from that limit or from only a slight preference"]}, "run_times": ["structure search with the learned potential PET-MAD (143 atoms): 715 s on 16 vCPUs (AMD EPYC).", "r²SCAN relaxation in our DFT code (143 atoms): 720 s on 60 vCPUs (AMD EPYC).", "r²SCAN single point in our DFT code (143 atoms): 732 s on 60 vCPUs (AMD EPYC)."]}